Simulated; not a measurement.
{"formula": "Y2Ag2Zn15", "space_group": "R-3m", "property": "relaxed structure and formation energy", "method": {"name": "r²SCAN", "program": "dft", "known_error": "On alloys and other crystals with few anions or none in our tests, it missed measured formation enthalpies by 0.05 eV per atom and volumes by 1.5% on average. Its competing phases and elements may have used any of our builds. Put on one zero, their energies agreed within 0.13 meV per atom in nine of ten, but about one magnetic run in fifty ended in another state."}, "notes": ["A learned potential took the relaxation's first steps, and DFT finished it. No distortion of lower symmetry was looked for, except any that an order of spins or orbitals brings, so the crystal may be unstable against one.", "The hull is built from a list of measured and predicted phases of these elements, in the same method. Most of those were relaxed by a learned potential and then loosely by DFT, which in a few left the potential's cell as it was.", "In our tests the cohesive energies of 22 transition metals missed by 0.4 eV per atom on average, and a compound carries its elements' errors in proportion.", "The states at the Fermi level are averaged over about 0.1 eV.", "A label such as Zn1 counts that element's sites, in the structure's order.", "The formation energy is relative to hcp Y (ferromagnetic in r²SCAN, unlike the real metal; the moments lower that metal by about 40 meV per Y atom), fcc Ag and hcp Zn.", "Our list of phases has no other structure of this formula, so none was compared."], "values": {"formation_energy_eV_per_atom": -0.269, "energy_above_hull_meV_per_atom": 0, "cohesive_energy_eV_per_atom": 2.17, "band_gap_eV": 0.0, "states_at_fermi_level_per_eV_per_atom": 0.34, "unenhanced_sommerfeld_coefficient_mJ_per_K2_per_mol_of_atoms": 0.81, "density_g_per_cm3": 7.59, "volume_Å3_per_atom": 15.81, "magnetic_order": "none", "dimensions_of_bonding": 3, "is_polar": false, "nearest_neighbours_Å": {"Zn–Zn": 2.53, "Ag–Zn": 2.7, "Y–Ag": 3.06}, "neighbours": {"Y": "1 Ag at 3.06 Å and 18 Zn at 3.14 to 3.45 Å", "Ag": "12 Zn (3 at 2.70, 3 at 2.82 and 6 at 3.00 Å), 1 Ag at 2.78 Å and 1 Y at 3.06 Å", "Zn1": "8 Zn (4 at 2.56 and 4 at 2.62 Å), 2 Ag at 2.70 Å and 2 Y at 3.45 Å [icosahedron]", "Zn2": "8 Zn (2 at 2.56, 2 at 2.65 and 4 at 2.71 Å), 2 Ag at 3.00 Å and 2 Y at 3.16 Å [distorted icosahedron]", "Zn3": "8 Zn (2 at 2.53, 2 at 2.62 and 4 at 2.71 Å), 1 Ag at 2.82 Å and 3 Y (1 at 3.14, 1 at 3.35 and 1 at 3.39 Å) [distorted icosahedron]"}, "lowest_mixture_of_other_formulas": [{"formula": "Y2AgZn16", "space_group": "R3m", "share_of_atoms": 0.923, "formation_energy_eV_per_atom": -0.276, "structure_is_from": "Alexandria"}, {"formula": "Ag", "share_of_atoms": 0.041}, {"formula": "Y2Ag4Zn3", "space_group": "Fmmm", "share_of_atoms": 0.036, "formation_energy_eV_per_atom": -0.333, "structure_is_from": "Alexandria"}], "energy_above_that_mixture_meV_per_atom": -2}, "structure": {"cell": {"a": 8.941, "c": 13.021}, "sites": [["Y", "6c", 0, 0, 0.3419], ["Ag", "6c", 0, 0, 0.1067], ["Zn", "9d", 0.5, 0, 0.5], ["Zn", "18f", 0.2968, 0, 0], ["Zn", "18h", 0.1619, 0.8381, 0.4872]], "relaxed_in": "r²SCAN", "before_relaxation": {"source": "a calculated one from the Alexandria database", "space_group": "R-3m", "cell": {"a": 9.055, "c": 13.214}, "sites": [["Y", "6c", 0, 0, 0.3413], ["Ag", "6c", 0, 0, 0.1069], ["Zn", "9d", 0.5, 0, 0.5], ["Zn", "18f", 0.2974, 0, 0], ["Zn", "18h", 0.1613, 0.8387, 0.4854]]}}, "notes_on_the_results": {"notes": ["The relaxed crystal is itself among the listed phases, one from Alexandria.", "No lower state came from starting with parallel or opposed spins."]}, "run_times": {"relaxation_and_ground_state": ["The learned potential PET-MAD, first guess at the structure, which DFT may not use (19 atoms): 15 s on 4 vCPUs (Intel Xeon).", "r²SCAN single point, 3 runs (19 atoms): from 16 s (112 k-points, light settings) to 18 s (32 k-points, spin-polarised) on 4 vCPUs (Intel Xeon), summing to 51 s.", "r²SCAN single point, 9 runs: from 6 s (19 atoms, 112 k-points, spin-polarised, light settings) to 51 s (38 atoms, 64 k-points, spin-polarised, light settings) on 16 vCPUs, summing to 3.5 min.", "r²SCAN relaxation (19 atoms, 175 k-points, 5 steps): 25 s on 16 vCPUs (Intel Xeon).", "r²SCAN single point with band energies (19 atoms, 175 k-points, bands at 98 k-points): 26 s on 16 vCPUs (Intel Xeon).", "Together these used 75 vCPU-minutes."]}}